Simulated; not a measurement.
{"material": "amorphous SiO₂/largely crystalline HfO₂ with an oxide layer of 50% Ca and 50% Pb", "family": "dipole layers between amorphous silica and largely crystalline hafnia", "design": {"dopant": "Ca", "codopant": "Pb", "share": 50}, "added_cations_1e14_per_cm2": {"Ca": 3.63, "Pb": 3.63}, "method": "Learned potentials made this structure. NEP89 quenched the two films, and PET-MAD relaxed them, and then, with every mass set to 25 u, melted the middle of the stack at 5000 K, held it at 3200 K for 4.5 ps, cooled it to 1400 K in 9 ps and then to 100 K, and relaxed it. r²SCAN at 500 eV (PAW, Γ point, dipole correction) then relaxed it for up to 12 steps, towards 0.12 eV/Å. Atoms tagged 0 stayed where the potentials put them, and those tagged 2 moved as one body. The undoped stacks' and crystalline oxides' values were calculated beforehand in the DFT code, with the same PAW files. A threshold shift is the vacuum step of a blank, which is the same stack with a layer of HfO₂, less this stack's.", "check_against_measurements": "This method missed its check: for six elements, differences between mean shifts were 0.32 V off, where 0.25 was allowed and predicting no change gives 0.44. That supports a large change's direction, and not its size. The other quantities are unchecked. No measured shift was compared for Ca. No measured shift was compared for Pb.", "limits": "There is no silicon channel, gate metal or fixed charge, and the layer was put at the interface by hand. The potentials have no explicit long-range electrostatics. PET-MAD's energies favour large dipoles more than r²SCAN's do, so it probably exaggerates differences between layers. The slab's free faces can set its gap. The melt's height is fixed by an assumed volume for each oxide, which the added thickness mostly repeats.", "note": "This is one small glass. Its step scatters from glass to glass by 0.6 to 1.2 V, depending on the layer, so only the mean of many is a prediction. A state's shares are as the DFT code divides it among the atoms, and another division would give other shares.", "zero_of_the_shifts": "The blank only adds HfO₂ to HfO₂, which should shift nothing, yet its vacuum step lies 0.26 ± 0.05 V from that of the stack with no layer, for an unknown cause. So the zero of these shifts is unsure by about that much, and those from the blank were mostly more negative than the measured ones.", "threshold_shift_of_all_cells_V": {"mean": -0.841, "standard_error": 0.073, "cells": 128, "mean_from_the_stack_with_no_layer": -0.576}, "r2SCAN": {"vacuum_step_hafnia_less_silica_eV": -1.41, "slab_gap_eV": 3.213, "highest_filled_state_shares": {"O": 0.94, "Si": 0.03, "Hf": 0.0, "Ca": 0.03, "Pb": 0.0}, "lowest_empty_state_shares": {"O": 0.37, "Si": 0.02, "Hf": 0.02, "Ca": 0.05, "Pb": 0.55}, "threshold_shift_V": -0.208, "largest_force_left_eV_per_angstrom": 0.093, "dopants": {"Ca": {"effective_coordination_number": 4.43, "oxygen_bond_angstrom": 2.315, "share_of_its_oxygens_on_Si": 0.53, "share_of_its_oxygens_on_Hf": 0.53}, "Pb": {"effective_coordination_number": 3.87, "oxygen_bond_angstrom": 2.427, "share_of_its_oxygens_on_Si": 0.53, "share_of_its_oxygens_on_Hf": 0.65}}, "Si_O_Si_bridges": 41, "oxygens_on_one_Si": 14, "O_O_bonds": 0}, "structure_from_the_learned_potentials": {"cell_angstrom": [10.5, 10.5, 29.0], "elements": "O O O O Si O Si O O O O O Si O O Si Si Si O Si Si O O O Si O Si O O Si O O O Si O O O O O Si Si O O Si O O O O O Si Si O O O O O O Si Si O Si O O O Si Si O O Si O O Si O O Hf Hf O O O O O O O O O Hf Hf O Hf O Hf Hf Hf Hf O O Hf O Hf O O O O O O O O Hf Hf O Hf Hf Hf O O O Hf O O O O O O Hf O Hf O O O O O O Hf Hf O O O Hf O O O O Hf Hf Ca Pb Ca Ca O O O O Pb O Pb Ca O O Pb O", "tags": "1011000011011110101110010000111011011111000100010111010000001110010100101121121211222112121112222122121112122222112222212112111112122121111222121111111111111111", "positions_angstrom": [[4.432, 8.304, 9.923], [8.443, 6.073, 7.806], [4.097, 6.928, 13.594], [4.407, 1.608, 13.312], [9.724, 2.888, 8.287], [2.887, 0.908, 7.991], [4.263, 3.494, 6.959], [10.034, 6.24, 5.796], [0.813, 9.363, 10.073], [9.719, 0.381, 11.626], [4.219, 4.968, 6.292], [10.404, 6.401, 10.058], [4.616, 3.188, 12.942], [4.534, 5.474, 10.183], [2.099, 4.444, 10.004], [7.697, 0.242, 5.817], [2.806, 3.566, 15.412], [8.454, 5.959, 6.172], [8.54, 4.922, 12.936], [3.702, 4.068, 9.982], [5.28, 0.293, 12.975], [3.634, 6.554, 8.154], [2.22, 6.694, 5.99], [0.957, 5.405, 12.231], [1.938, 1.7, 6.905], [7.77, 4.581, 5.582], [6.352, 8.117, 6.076], [4.83, 7.526, 5.932], [5.957, 8.183, 12.053], [0.423, 9.776, 11.679], [6.806, 0.291, 13.266], [3.028, 2.708, 6.203], [8.915, 8.789, 8.998], [9.116, 5.672, 9.24], [8.655, 2.882, 7.1], [9.382, 1.976, 9.602], [0.04, 8.52, 12.576], [7.991, 2.492, 11.76], [1.332, 3.246, 14.807], [7.793, 3.448, 13.068], [7.491, 9.409, 8.46], [9.236, 10.458, 5.373], [0.541, 7.594, 7.89], [9.452, 1.967, 11.246], [6.641, 9.567, 5.344], [3.904, 3.24, 8.552], [10.012, 4.357, 8.922], [6.713, 9.668, 9.847], [6.643, 8.289, 7.659], [3.769, 6.833, 9.723], [5.201, 8.033, 13.579], [0.038, 2.878, 12.022], [7.672, 0.173, 7.451], [9.578, 8.399, 15.877], [0.144, 10.117, 7.658], [0.609, 8.67, 5.489], [5.844, 3.1, 6.788], [0.024, 8.908, 8.738], [0.727, 7.261, 6.29], [7.322, 1.73, 5.264], [1.257, 5.683, 10.673], [4.109, 3.248, 11.355], [2.38, 6.917, 10.593], [1.306, 0.767, 5.733], [0.179, 10.134, 6.028], [5.55, 9.107, 10.784], [0.671, 2.4, 7.706], [7.921, 5.772, 10.276], [3.73, 6.478, 6.556], [7.495, 7.1, 5.53], [6.164, 3.632, 13.192], [7.357, 3.101, 6.171], [7.559, 10.101, 16.593], [2.376, 3.124, 18.751], [7.326, 7.098, 23.308], [0.724, 3.699, 19.592], [7.396, 6.914, 17.693], [8.474, 1.848, 23.735], [2.028, 5.403, 19.726], [8.8, 3.6, 21.922], [7.348, 8.911, 19.359], [9.851, 10.387, 18.071], [3.224, 5.345, 23.733], [0.827, 3.596, 21.73], [0.788, 8.848, 23.688], [0.624, 0.135, 19.527], [8.57, 8.87, 17.62], [8.476, 8.846, 23.736], [6.256, 3.552, 19.511], [6.075, 3.6, 21.723], [10.48, 4.161, 13.648], [3.735, 1.77, 18.118], [0.786, 7.008, 19.57], [7.327, 3.598, 23.309], [3.23, 8.852, 23.732], [6.034, 8.85, 23.677], [4.666, 8.85, 22.202], [2.902, 4.842, 16.434], [9.918, 8.849, 22.213], [3.229, 1.849, 23.731], [4.841, 10.454, 11.375], [3.546, 3.598, 21.914], [3.722, 3.934, 14.062], [7.372, 3.98, 17.761], [2.355, 0.25, 18.601], [3.55, 7.099, 21.922], [4.821, 3.595, 18.092], [4.666, 1.85, 22.202], [7.33, 0.097, 23.309], [0.785, 1.85, 23.69], [9.917, 1.85, 22.214], [2.079, 3.597, 23.312], [6.162, 0.089, 19.571], [7.301, 1.743, 19.252], [8.799, 7.102, 21.917], [6.029, 5.349, 23.68], [2.079, 7.098, 23.313], [6.076, 7.097, 21.721], [0.828, 7.101, 21.728], [4.823, 5.347, 20.047], [3.549, 0.101, 21.915], [10.012, 5.414, 20.096], [5.019, 0.199, 17.945], [2.084, 0.098, 23.314], [3.333, 2.204, 16.171], [6.111, 7.102, 19.508], [7.329, 5.393, 19.9], [10.358, 1.895, 20.08], [4.836, 1.836, 20.05], [0.782, 5.353, 23.681], [4.496, 9.565, 13.793], [8.472, 5.351, 23.732], [4.663, 5.348, 22.204], [3.499, 5.145, 18.377], [6.033, 1.851, 23.676], [1.962, 7.405, 17.988], [4.76, 6.78, 17.905], [0.677, 7.298, 16.2], [4.854, 8.766, 20.018], [8.802, 0.098, 21.923], [0.828, 0.098, 21.733], [6.077, 0.098, 21.723], [8.662, 5.355, 18.416], [9.913, 5.352, 22.208], [3.659, 8.865, 17.929], [6.008, 6.001, 15.996], [8.105, 9.522, 14.485], [1.91, 7.198, 13.289], [1.947, 8.486, 15.279], [1.847, 10.417, 12.137], [10.487, 8.805, 20.106], [8.764, 2.982, 14.304], [8.414, 6.956, 12.034], [10.052, 3.898, 18.011], [2.226, 0.114, 14.424], [2.86, 0.328, 10.008], [6.44, 7.835, 14.604], [0.418, 5.922, 14.816], [8.536, 1.949, 17.168], [9.968, 6.955, 17.998]]}, "structure_after_r2SCAN": {"cell_angstrom": [10.5, 10.5, 29.0], "elements": "O O O O Si O Si O O O O O Si O O Si Si Si O Si Si O O O Si O Si O O Si O O O Si O O O O O Si Si O O Si O O O O O Si Si O O O O O O Si Si O Si O O O Si Si O O Si O O Si O O Hf Hf O O O O O O O O O Hf Hf O Hf O Hf Hf Hf Hf O O Hf O Hf O O O O O O O O Hf Hf O Hf Hf Hf O O O Hf O O O O O O Hf O Hf O O O O O O Hf Hf O O O Hf O O O O Hf Hf Ca Pb Ca Ca O O O O Pb O Pb Ca O O Pb O", "tags": "1011000011011110101110010000111011011111000100010111010000001110010100101121121211222112121112222122121112122222112222212112111112122121111222121111111111111111", "positions_angstrom": [[4.405, 8.291, 9.852], [8.443, 6.073, 7.806], [4.074, 6.88, 13.49], [4.188, 1.551, 13.235], [9.724, 2.888, 8.287], [2.887, 0.908, 7.991], [4.263, 3.494, 6.959], [10.034, 6.24, 5.796], [0.8, 9.394, 10.064], [9.584, 0.337, 11.593], [4.219, 4.968, 6.292], [10.352, 6.433, 10.017], [4.451, 3.108, 12.824], [4.479, 5.466, 10.219], [2.054, 4.472, 9.911], [7.697, 0.242, 5.817], [2.587, 3.525, 15.152], [8.454, 5.959, 6.172], [8.342, 4.85, 12.858], [3.647, 4.078, 9.937], [5.112, 0.274, 12.893], [3.634, 6.554, 8.154], [2.22, 6.694, 5.99], [0.877, 5.364, 12.135], [1.938, 1.7, 6.905], [7.77, 4.581, 5.582], [6.352, 8.117, 6.076], [4.83, 7.526, 5.932], [5.907, 8.212, 11.942], [0.352, 9.791, 11.644], [6.638, 0.389, 13.139], [3.028, 2.708, 6.203], [8.908, 8.792, 9.01], [9.089, 5.657, 9.23], [8.655, 2.882, 7.1], [9.332, 1.92, 9.531], [0.017, 8.52, 12.532], [7.851, 2.448, 11.619], [1.12, 3.137, 14.587], [7.622, 3.357, 12.951], [7.491, 9.409, 8.46], [9.236, 10.458, 5.373], [0.541, 7.594, 7.89], [9.323, 1.914, 11.164], [6.641, 9.567, 5.344], [3.904, 3.24, 8.552], [10.012, 4.357, 8.922], [6.679, 9.719, 9.815], [6.643, 8.289, 7.659], [3.736, 6.829, 9.716], [5.156, 8.016, 13.451], [-0.094, 2.862, 11.876], [7.672, 0.173, 7.451], [9.392, 8.423, 15.562], [0.144, 10.117, 7.658], [0.609, 8.67, 5.489], [5.844, 3.1, 6.788], [0.024, 8.908, 8.738], [0.727, 7.261, 6.29], [7.322, 1.73, 5.264], [1.2, 5.69, 10.598], [3.987, 3.138, 11.236], [2.332, 6.92, 10.566], [1.306, 0.767, 5.733], [0.179, 10.134, 6.028], [5.478, 9.147, 10.69], [0.671, 2.4, 7.706], [7.881, 5.719, 10.25], [3.73, 6.478, 6.556], [7.495, 7.1, 5.53], [5.996, 3.53, 13.093], [7.357, 3.101, 6.171], [7.256, 10.03, 16.23], [1.993, 3.061, 18.323], [6.956, 7.024, 22.913], [0.349, 3.612, 19.189], [7.083, 6.868, 17.335], [8.104, 1.774, 23.341], [1.65, 5.293, 19.402], [8.43, 3.525, 21.528], [7.013, 8.866, 18.983], [9.524, 10.349, 17.688], [2.853, 5.27, 23.339], [0.456, 3.521, 21.335], [0.417, 8.773, 23.294], [0.28, 0.057, 19.143], [8.252, 8.812, 17.261], [8.105, 8.772, 23.341], [5.923, 3.49, 19.13], [5.704, 3.526, 21.328], [10.306, 4.137, 13.489], [3.396, 1.69, 17.814], [0.43, 6.919, 19.229], [6.956, 3.524, 22.915], [2.859, 8.777, 23.338], [5.663, 8.775, 23.282], [4.295, 8.776, 21.808], [2.634, 4.828, 16.112], [9.547, 8.774, 21.819], [2.858, 1.774, 23.337], [4.707, 10.453, 11.284], [3.175, 3.524, 21.52], [3.506, 3.933, 13.825], [7.006, 3.93, 17.358], [2.003, 0.172, 18.202], [3.18, 7.024, 21.528], [4.46, 3.545, 17.774], [4.295, 1.776, 21.808], [6.959, 0.022, 22.914], [0.414, 1.775, 23.296], [9.547, 1.775, 21.82], [1.709, 3.522, 22.918], [5.804, 0.011, 19.181], [6.937, 1.688, 18.905], [8.428, 7.027, 21.523], [5.658, 5.275, 23.285], [1.709, 7.024, 22.919], [5.706, 7.022, 21.326], [0.458, 7.027, 21.334], [4.47, 5.309, 19.682], [3.178, 0.027, 21.521], [9.636, 5.332, 19.705], [4.671, 0.123, 17.552], [1.713, 0.023, 22.92], [3.143, 2.156, 15.848], [5.769, 7.058, 19.122], [6.984, 5.318, 19.517], [10.003, 1.815, 19.681], [4.457, 1.745, 19.669], [0.411, 5.278, 23.286], [4.405, 9.506, 13.69], [8.101, 5.277, 23.338], [4.292, 5.273, 21.81], [3.145, 5.102, 18.076], [5.663, 1.777, 23.282], [1.684, 7.285, 17.717], [4.441, 6.709, 17.532], [0.431, 7.282, 15.948], [4.508, 8.701, 19.62], [8.431, 0.024, 21.528], [0.457, 0.023, 21.339], [5.706, 0.023, 21.328], [8.306, 5.299, 18.022], [9.543, 5.277, 21.814], [3.316, 8.784, 17.402], [5.658, 5.866, 15.653], [8.014, 9.542, 14.159], [1.882, 7.158, 13.187], [1.862, 8.439, 15.181], [1.717, 10.536, 12.114], [10.105, 8.73, 19.703], [8.604, 2.871, 14.161], [8.32, 6.907, 11.997], [9.704, 3.85, 17.592], [1.973, 0.165, 14.397], [2.762, 0.59, 10.062], [6.417, 7.766, 14.416], [0.22, 5.883, 14.601], [8.205, 1.897, 16.79], [9.658, 6.88, 17.626]]}, "run_times": ["melt and quench of 2 cells with the learned potential PET-MAD, 64 runs (160 atoms): 2,418 to 5,605 s each on 4 vCPUs (AMD EPYC, Intel Xeon).", "r²SCAN relaxation, 128 runs (160 atoms): 101 to 1,026 s each on 16 vCPUs (AMD EPYC, Intel Xeon).", "HSE06 single point, 4 runs (160 atoms): 413 to 654 s each on 16 vCPUs (AMD EPYC)."]}